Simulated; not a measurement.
{"formula": "Ba2Pa(SH)S4", "space_group": "Cmc2_1", "property": "spin–orbit splittings at the band edges", "method": {"name": "r²SCAN with spin–orbit coupling", "program": "dft", "known_error": "In our tests on 11 semiconductors with no atom heavier than tellurium, r²SCAN's split-off energies were typically 5% under the measured ones (in Carrier and Wei, arXiv:cond-mat/0403409), while its gaps are usually too narrow, and its spin splittings have had only one test against measurement (Sakano et al., arXiv:1205.3005)."}, "notes": ["The bands, and so the gap, were made self-consistent with spin–orbit coupling, with no atom moved.", "Coordinates of k are in the reciprocal axes of the conventional cell.", "The remaining notes are on the crystal's structure and ground state.", "Few compounds of Pa have been made, so a missing competing phase is likelier than usual.", "The gap in r²SCAN+rVV10 is typically 20 to 30% too narrow, by our tests.", "With spin–orbit coupling a gap in r²SCAN+rVV10 is usually too narrow, so it needn't be nearer the real one than the gap without."], "caution": "The crystal's structure or ground state is in some doubt; see the notes after the results.", "structure": {"cell": {"a": 4.21, "b": 17.196, "c": 12.63}, "sites": [["Ba", "4a", 0, 0.1176, 0], ["Ba", "4a", 0, 0.1231, 0.3495], ["Pa", "4a", 0, 0.1821, 0.6718], ["H", "4a", 0, 0.47, 0.3217], ["S", "4a", 0, 0.0388, 0.6678], ["S", "4a", 0, 0.3062, 0.033], ["S", "4a", 0, 0.3093, 0.3114], ["S", "4a", 0, 0.335, 0.6734], ["S", "4a", 0, 0.4976, 0.9195]], "relaxed_in": "r²SCAN+rVV10", "starting_structure": "a calculated one from the Alexandria database"}, "values": {"r²SCAN_gap_without_the_coupling_eV": 1.75, "r²SCAN_gap_with_the_coupling_eV": 1.5, "valence_top_at": "Γ", "conduction_bottom_at": "zone-boundary point k = (0.5, 0.5, 0.5)", "valence_spin_splitting_meV": 0, "valence_spin_splitting_coefficient_α_eV_Å": "under 0.05", "conduction_spin_splitting_meV": 0}, "ground_state": {"method": "r²SCAN+rVV10", "program": "dft", "energy_above_hull_meV_per_atom": 18, "magnetic_order": "none"}, "notes_on_the_results": {"notes": ["Without the coupling, neither edge is a threefold level that lies clear of the other bands, so no split-off energy is given.", "Spins at the valence edge: the band's two branches lie within 1 meV of each other. Near Γ they have no splitting that is linear in k, or one with a coefficient under 0.05 eV Å. The fit gives about 0.008, which is too small to be resolved here.", "Spins at the conduction edge: the band's two branches lie within 1 meV of each other. At the zone-boundary point k = (0.5, 0.5, 0.5) the level is fourfold, or nearly, so no one linear coefficient describes it.", "The remaining notes are on the crystal's structure and ground state.", "The crystal's relaxation moved far from the starting structure."]}, "run_times": {"this_property": ["r²SCAN single point (18 atoms, 24 k-points): 10 s on 4 vCPUs (AMD EPYC).", "r²SCAN single point (18 atoms, 120 k-points): 8 s on 16 vCPUs (AMD EPYC).", "r²SCAN single point with band energies (18 atoms, 24 k-points, bands at 49 k-points): 10 s on 16 vCPUs (AMD EPYC).", "r²SCAN single point with band energies (18 atoms, 24 k-points, bands at 18 k-points): 16 s on 4 vCPUs (AMD EPYC).", "r²SCAN+SOC single point with band energies (18 atoms, 24 k-points, with a search for the band edges over many further k-points): 46 s on 16 vCPUs (AMD EPYC).", "Together these used 19 vCPU-minutes."]}}